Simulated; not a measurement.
{"formula": "Li2CaBr4", "space_group": "C2/m", "property": "spin–orbit splittings at the band edges", "method": {"name": "r²SCAN with spin–orbit coupling", "program": "dft", "known_error": "In our tests on 11 semiconductors with no atom heavier than tellurium, r²SCAN's split-off energies were typically 5% under the measured ones (in Carrier and Wei, arXiv:cond-mat/0403409), while its gaps are usually too narrow, and its spin splittings have had only one test against measurement (Sakano et al., arXiv:1205.3005)."}, "notes": ["The bands, and so the gap, were made self-consistent with spin–orbit coupling, with no atom moved.", "The crystal has an inversion, which with time reversal keeps every level twofold, so no band's spins are split.", "Coordinates of k are in the reciprocal axes of the conventional cell.", "The remaining notes are on the crystal's structure and ground state.", "The gap of a halide in r²SCAN+rVV10 is typically 25 to 35% too narrow, by our tests."], "caution": "Some of these results are doubtful; see the notes after them.", "structure": {"cell": {"a": 13.595, "b": 4.269, "c": 6.922, "beta": 105.65}, "sites": [["Li", "4i", 0.3167, 0, 0.3928], ["Ca", "2a", 0, 0, 0], ["Br", "4i", 0.1291, 0, 0.4097], ["Br", "4i", 0.3751, 0, 0.0826]], "relaxed_in": "r²SCAN+rVV10", "starting_structure": "a calculated one from the Alexandria database"}, "values": {"r²SCAN_gap_without_the_coupling_eV": 5.36, "r²SCAN_gap_with_the_coupling_eV": 5.27, "valence_top_at": "Γ", "conduction_bottom_at": "zone-boundary point k = (1, 0, 0)", "valence_spin_splitting_meV": 0, "valence_spin_splitting_coefficient_α_eV_Å": 0, "conduction_spin_splitting_meV": 0, "conduction_spin_splitting_coefficient_α_eV_Å": 0}, "ground_state": {"method": "r²SCAN+rVV10", "program": "dft", "energy_above_hull_meV_per_atom": 21, "magnetic_order": "none"}, "notes_on_the_results": {"notes": ["Without the coupling, the valence edge at Γ has three levels within 304 meV. With it, the second pair of levels there lies 229 meV lower than the first, and the third 424 meV lower. The closest fit to one threefold level has a split-off energy of 236 meV. That doesn't count as a value, since levels so far apart may be unrelated, and fit by chance.", "Without the coupling, the conduction edge isn't a threefold level that lies clear of the other bands, so it gets no split-off energy."]}, "run_times": {"this_property": ["r²SCAN single point, 2 runs (7 atoms): 3 s (72 k-points) and 5 s (225 k-points) on 4 vCPUs (AMD EPYC).", "r²SCAN single point with band energies, 2 runs (7 atoms, 72 k-points): 6 s (bands at 26 k-points) and 8 s (bands at 108 k-points) on 4 vCPUs (AMD EPYC).", "r²SCAN+SOC single point with band energies (7 atoms, 72 k-points, with a search for the band edges over many further k-points): 4 s on 16 vCPUs (AMD EPYC).", "Together these used 2.5 vCPU-minutes."]}}